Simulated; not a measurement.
{"step": "Si3H8* → SiH3SiHSiH3* + H*", "covered_by": "(CH3)3CN*, 4 in the cell, or 2.4 a nm²", "face": "tetragonal MoSi₂(112)", "about": "Part of a network of reactions for the thermal atomic layer deposition of MoSi2 on itself. The slab was cut from the crystal at rev-vdW-DF2's lattice (a = 3.215, c = 7.867 Å), and is 8.3 Å thick, with its lowest 57% of atoms held and Si outermost. In rev-vdW-DF2 it had the lowest surface energy of 19 endings of 9 low-index faces that aren't polar, each in its smallest cell, at chemical potentials midway between those of the film's equilibria with its two neighbouring solids. In rev-vdW-DF2's tests of this slab with Cl, CO and an adatom, a finer k-mesh than the energies' moved an energy of adsorption by up to 0.02 eV (1.8%), a wider cell (where the site was the same) by 0.03 eV (2.3%), and more held layers by 0.09 eV (7.4%), where the percentages are of those energies' mean size. Its outer atoms shift off their symmetric places, in patterns that lie within 0.02 eV a cell of one another. The film is taken to be this form of the crystal, though it may grow in another, or be amorphous.", "method": "Plane-wave PAW DFT in our DFT code. rev-vdW-DF2 made the structures and vibrations, from starts that learned potentials proposed, and r²SCAN+rVV10, optB88-vdW and RPBE are single points on those structures. optB88-vdW is close kin to rev-vdW-DF2, so their agreement shows little. RPBE has no dispersion, so it binds large fragments too weakly, to the slab and to each other. A star marks what is adsorbed. Energies are electronic, with no zero-point energy unless they say so. PET-MAD ran with D3 dispersion. The slab is Mo32Si80, with its lowest 64 atoms held, in a cell of 1.65 nm² by 30 Å, with a dipole correction. Its k-mesh is 2×2 shifted for structures and 2×2 shifted for energies, which are extrapolated from a Gaussian smearing of 0.2 eV. Each energy had a search for lower electronic states. rev-vdW-DF2's also tested for a magnet, and the other methods have spin only where it found one. In a bond or a structure the slab's atoms are marked (s) and the layer's (l), and z is from the slab's highest atom under the layer alone. Atoms count as bonded within 1.22 times the sum of their covalent radii plus 0.1 Å, and hollows of different stacking aren't told apart. Wavenumbers are with the slab held still, so by the reduced mass the stretch of a bond to one of its atoms is too low, by up to about half where that atom is much the lighter. The layer is held still too, so the stretch of a heavy atom's bond to one of its light atoms can be several times too low. The layer's copies are spectators, and whatever the equation names is added to them. Every structure has that same count, which stay whole on the slab but are arranged anew, and its energy is taken against the layer alone, as its own search arranged it, which needn't be the lowest way. What is added can squeeze the spectators into the rest of a small cell, which can cost more than on a wide face at this coverage. Only a metal atom that is added, bare or in a complex, may bond to spectators, and not if one of its ligands is their like. Any other bond to one counts as another species, and so as another step. Whether such a layer would form, or last at a process's temperature, isn't tested here. Each reactant and product is at its lowest found, in a cell of its own with the whole layer. But Si3H8* was sought by landing the free molecule, so a lower form may lie behind a barrier. A path may pass through such a form, and the values still count from the given one.", "the_layer_alone_in_rev-vdW-DF2": {"copies_by_their_bonds": {"N to 1 Mo and 2 Si": 4}}, "search": "The learned potential PET-MAD began 18 scans and 40 guesses with the bonds half made, tried tops in 64 further arrangements of the spectators, and refined the lowest. DFT tried 1 of its lowest paths, and a lower one may exist. Moves between sites, of the spectators too, are taken to be faster than the step.", "known_errors": ["Against 15 barriers of small molecules on Ru, Rh, Ir and NiAl, derived from measurements (three are those of functionals that match molecular beams, one of them RPBE), the mean absolute error was 0.41 eV (46% of the mean size) in rev-vdW-DF2, 0.50 (55%) in r²SCAN+rVV10, 0.35 (39%) in optB88-vdW and 0.16 (18%) in RPBE. On average rev-vdW-DF2 put the 7 from the gas 0.56 eV (77%) too low, the 5 splittings on the surface 0.29 eV (31%) too low and the 3 recombinations 0.28 eV (22%) too high. In rev-vdW-DF2, 29 differences between them of over 0.2 eV (0.87 on average) were 58% off, and 86% had the right sign. So rev-vdW-DF2 missed our pass mark (0.2 eV and 25%, with differences under 50% off and 85% right in sign). RPBE met it. Trends between faces are barely tested. No measured case had a halogen, a precursor or a large ligand, or was on Mo or a silicide.", "That check is of clean faces. Among spectators only two values were checked, water's binding among O on Ru and CO's barrier to burning among O on Rh (with 0.44 of a layer, against the measured 0.5), and the mean absolute error was 0.18 eV (20% of the mean size) in rev-vdW-DF2, 0.33 (37%) in r²SCAN+rVV10, 0.18 (21%) in optB88-vdW and 0.27 (30%) in RPBE. These are too few for a pass.", "A lower arrangement may exist. A fragment that is no step's reactant has seldom had such a start.", "Of 161 random states and tops on covered faces, a search twice as long from another seed found one lower by over 0.1 eV for 29 (18%), by 1.12 eV at most, and only a higher one for 25. It found one for 1 of the 2 that had none.", "In 14 random cases with no spin in the narrower cells, VASP's r²SCAN+rVV10 gave the saddles' heights over their two ends within 0.008 eV of this program's on average (1.0% of their mean size), and 0.04 eV at worst."], "outcome": "The top is a saddle that was converged on DFT's forces, with a negative curvature along its mode. DFT relaxations from its two sides gave the structures before and after it. Those could stop at 0.05 eV/Å, so either may be a shelf and no true minimum.", "top_above_the_reactants_eV": {"covered": {"rev-vdW-DF2": 0.8, "r²SCAN+rVV10": 0.79, "optB88-vdW": 0.81, "RPBE": 1.14, "range": "0.35 eV, 40% of their mean size (0.02 eV without RPBE)"}, "clean": {"rev-vdW-DF2": 0.38, "r²SCAN+rVV10": 0.33, "optB88-vdW": 0.46, "RPBE": 0.43}}, "top_above_the_free_molecule_eV": {"covered": {"rev-vdW-DF2": 0.39, "r²SCAN+rVV10": 0.4, "optB88-vdW": 0.25, "RPBE": 1.41, "range": "1.16 eV, 189% of their mean size (0.15 eV without RPBE)", "signs": "agree"}, "clean": {"rev-vdW-DF2": -0.16, "r²SCAN+rVV10": -0.19, "optB88-vdW": -0.18, "RPBE": 0.7}}, "top_above_the_products_eV": {"covered": {"rev-vdW-DF2": 1.63, "r²SCAN+rVV10": 1.88, "optB88-vdW": 1.63, "RPBE": 1.14, "range": "0.74 eV, 47% of their mean size (0.25 eV without RPBE)"}, "clean": {"rev-vdW-DF2": 1.6, "r²SCAN+rVV10": 1.71, "optB88-vdW": 1.67, "RPBE": 1.65}}, "reaction_energy_eV": {"covered": {"rev-vdW-DF2": -0.83, "r²SCAN+rVV10": -1.09, "optB88-vdW": -0.82, "RPBE": -0.01, "range": "1.08 eV, 157% of their mean size (0.27 eV without RPBE)", "signs": "too near zero to tell"}, "clean": {"rev-vdW-DF2": -1.22, "r²SCAN+rVV10": -1.37, "optB88-vdW": -1.2, "RPBE": -1.22}}, "rates": {"about": "By transition-state theory, at kT/h over the highest in free energy of the top and the two sides, with no tunnelling, diffusion or count of equivalent paths. Where two fragments meet, a constant is per site, and is to be multiplied by both coverages. The adsorbate's atoms vibrate harmonically on a rigid slab, with imaginary modes and those under 50 cm⁻¹ raised to that, which understates the entropy of what is loosely bound. They leave out the layer's own vibrations and the entropy of its arrangements.", "°C": [200, 300, 400], "forward": {"rev-vdW-DF2_zero_point_change_to_the_top_eV": -0.08, "rev-vdW-DF2_prefactor_over_the_top_at_300_°C_per_s": "3.4e+11", "log10_rate_constant_per_s": {"rev-vdW-DF2": [3.9, 5.2, 6.2], "r²SCAN+rVV10": [4.0, 5.3, 6.2], "optB88-vdW": [3.8, 5.1, 6.1], "RPBE": [0.3, 2.3, 3.7], "range": [3.7, 3.0, 2.5], "range_without_RPBE": [0.2, 0.2, 0.1]}}, "backward": {"rev-vdW-DF2_zero_point_change_to_the_top_eV": -0.07, "rev-vdW-DF2_prefactor_over_the_top_at_300_°C_per_s": "4.0e+12", "log10_rate_constant_per_s": {"rev-vdW-DF2": [-4.0, -1.1, 0.9], "r²SCAN+rVV10": [-6.7, -3.3, -0.9], "optB88-vdW": [-4.1, -1.2, 0.9], "RPBE": [1.1, 3.2, 4.6], "range": [7.8, 6.5, 5.5], "range_without_RPBE": [2.7, 2.2, 1.8]}}, "from_the_gas": {"about": "Of an ideal gas that is trapped at every collision, and then either leaves or takes this step, on 15 sites a nm². It assumes a free way to where the path begins, which may be a ready hole in the layer, so the real chance may be orders of magnitude lower.", "collisions_per_site_and_s_at_10_Pa": [8400.0, 7600.0, 7000.0], "log10_chance_per_collision_if_the_way_in_is_free": {"rev-vdW-DF2": [-8.9, -8.1, -7.5], "r²SCAN+rVV10": [-9.0, -8.2, -7.6], "optB88-vdW": [-7.3, -6.8, -6.4], "RPBE": [-19.7, -17.0, -15.1], "range": [12.4, 10.2, 8.7], "range_without_RPBE": [1.7, 1.4, 1.2]}}}, "in_rev-vdW-DF2": {"apart": {"Si3H8*": "it lies clear of the slab", "H*": "H to 1 Si", "SiH3SiHSiH3*": "Si to 1 Si"}, "along_the_path": {"before": {"eV_against_the_top_on_the_structures_mesh": -0.79, "parting_Si5–H7_Å": 1.5, "bonded": "it lies clear of the slab"}, "top": {"eV_against_the_top_on_the_structures_mesh": 0.0, "parting_Si5–H7_Å": 2.24, "bonded": "H to 1 Si"}, "after": {"eV_against_the_top_on_the_structures_mesh": -0.02, "parting_Si5–H7_Å": 2.77, "bonded": "H to 1 Si"}}, "at_the_top": {"bonds_to_the_slab_Å": {"H7–Si(s)": [1.63]}, "own_bonds_Å": {"Si1–H2": 1.5, "Si1–H3": 1.5, "Si1–H4": 1.5, "Si1–Si5": 2.37, "Si5–H6": 1.51, "Si5–Si8": 2.36, "Si8–H9": 1.5, "Si8–H10": 1.5, "Si8–H11": 1.5}, "bader_charge_e": -0.77, "bader_charges_e": {"Si1": 1.79, "Si5": 0.72, "Si8": 1.8}, "work_function_eV": {"the_layer_alone": 3.35, "with_it": 4.35}, "wavenumbers_cm-1": "44i 52 56 68 86 106 122 163 219 367 406 416 451 478 515 573 622 680 723 846 866 914 922 926 933 1107 2055 2100 2107 2109 2113 2116 2126", "to_the_nearest_spectators_Å": ["Si1–H(l) 2.69", "Si5–H(l) 3.14", "Si8–H(l) 3.15"], "structure_Å": "Si1 0.00 0.00 5.44; H2 -0.81 -1.25 5.64; H3 -0.96 1.05 4.96; H4 0.45 0.44 6.80; Si5 1.81 -0.36 3.96; H6 2.12 -1.79 4.34; H7 1.70 -0.93 1.79; Si8 3.42 0.77 5.25; H9 2.93 2.14 5.60; H10 3.68 0.05 6.54; H11 4.76 0.95 4.60; Si(s) 1.63 -1.20 0.19; H(l) -1.42 -1.06 3.42; H(l) 4.29 -0.77 2.08; H(l) 3.77 3.51 3.75"}}, "notes": ["Some of the clean face's values are from a cell of another width.", "The two faces' tops are bound in unlike ways, so their difference includes a change of path.", "In RPBE the reactant lies above the free molecule at this structure, so barriers and rates from that state mean little there."], "doubts": ["Some of these results are doubtful; see the notes after them."], "notes_on_the_results": {"doubts": ["In rev-vdW-DF2 the minimum just after the top is shallow, and lies about 1.61 eV above the products' own states. The way on from there wasn't followed, so the barrier may be too low.", "Past the top one product has yet to bond to the surface. DFT didn't follow the rest of the way, so the barrier may be too low."]}, "run_times": ["a search for a fragment's layers with the learned potential PET-MAD (224 atoms): 6,146 s on 16 vCPUs (AMD EPYC).", "anneals by molecular dynamics, and relaxations with a learned potential, and not DFT (168 atoms): 145 s on one shared H100.", "relaxations with a learned potential, and not DFT (168 atoms): 2 s on one shared H100.", "rev-vdW-DF2 relaxation of a slab in our DFT code, 2 runs (168 atoms): 158 to 233 s each on 16 vCPUs (AMD EPYC).", "rev-vdW-DF2 single point on a slab in our DFT code, with a search for lower electronic states, 4 runs (168 to 179 atoms): 95 to 565 s each on 16 vCPUs (AMD EPYC, Intel Xeon).", "a search for a fragment's poses with the learned potential PET-MAD (123 atoms): 617 s on 16 vCPUs (AMD EPYC).", "a search for a step's saddles with the learned potential PET-MAD, 2 runs (123 to 179 atoms): 2,392 to 2,839 s each on 16 vCPUs (AMD EPYC, Intel Xeon).", "a search for a fragment's poses among spectators with the learned potential PET-MAD (179 atoms): 843 s on 16 vCPUs (Intel Xeon).", "rev-vdW-DF2 search for a saddle and its ends in our DFT code, with the learned potential PET-MAD choosing the steps (179 atoms): 741 s on 16 vCPUs (AMD EPYC).", "r²SCAN+rVV10 single point on a slab in our DFT code, with a search for lower electronic states, 2 runs (168 to 179 atoms): 164 to 254 s each on 16 vCPUs (AMD EPYC).", "optB88-vdW single point on a slab in our DFT code, with a search for lower electronic states, 2 runs (168 to 179 atoms): 49 to 72 s each on 16 vCPUs (AMD EPYC, Intel Xeon).", "RPBE single point on a slab in our DFT code, with a search for lower electronic states, 2 runs (168 to 179 atoms): 81 to 124 s each on 16 vCPUs (Intel Xeon).", "rev-vdW-DF2 force constants of an adsorbate by finite differences in our DFT code, 2 runs (179 atoms): 763 to 1,727 s each on 16 vCPUs (AMD EPYC, Intel Xeon)."]}